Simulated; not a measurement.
{"formula": "AlGeS", "space_group": "R-3m", "property": "band gap under pressure", "method": {"name": "r²SCAN+rVV10, from cells of slightly less and more volume with the shape and atoms relaxed, at 0 K", "program": "dft", "known_error": "In our tests of r²SCAN on nine mostly stiff crystals without moments, the gap's dE/d ln V was on average 1.0 eV from the measured one and its dE/dP 7 meV per GPa, though a soft crystal's error per GPa can be many times that."}, "notes": ["Its molecules, chains or layers are only weakly bound to one another, so the modulus, and any slope per GPa, is rough."], "caution": "Some of these results are doubtful; see the notes after them.", "values": {"gap_slope_with_pressure_meV_per_GPa": null, "gap_slope_with_log_volume_eV": null, "least_direct_gap_slope_with_log_volume_eV": -2.1, "hydrostatic_bulk_modulus_GPa": 35.6}, "structure": {"cell": {"a": 3.754, "c": 32.632}, "sites": [["Al", "6c", 0, 0, 0.2442], ["Ge", "6c", 0, 0, 0.3188], ["S", "6c", 0, 0, 0.1177]], "relaxed_in": "r²SCAN+rVV10", "starting_structure": "a calculated one from the Alexandria database"}, "ground_state": {"method": "r²SCAN+rVV10", "program": "dft", "energy_above_hull_meV_per_atom": 66, "band_gap_eV": 0.58, "magnetic_order": "none"}, "notes_on_the_results": {"notes": ["With 2% less and more volume (steps of 0.02 in ln V), and the shape and atoms relaxed, the pressure changes by +0.82 and −0.60 GPa, which is a bulk modulus of 35.6 GPa. Each 1% of volume changes a by 0.15% and c by 0.70%.", "The r²SCAN+rVV10 gap changes by −44 meV when squeezed and by +53 meV when stretched. Those make no single slope. The squeezed side alone gives a dE/d ln V of 2.18 eV and the stretched side 2.65, and neither counts as a result.", "The least direct gap changes by +48 meV when squeezed and by −36 meV when stretched, so its dE/d ln V is −2.10 eV and its dE/dP is 59.0 meV per GPa.", "The remaining notes are on the crystal's structure and ground state.", "At its size, the gap in r²SCAN+rVV10 is typically 20 to 40% too narrow, by our tests, and can be under half the real one."]}, "run_times": {"this_property": ["r²SCAN+rVV10 relaxation in a fixed cell, 7 runs (6 atoms, 432 k-points): from 5 s (3 steps) to 11 s (5 steps) on 16 vCPUs (AMD EPYC), summing to 54 s.", "r²SCAN+rVV10 single point with band energies, 3 runs (6 atoms, 169 k-points): from 5 s (bands at 21 k-points) to 7 s (bands at 40 k-points) on 4 vCPUs (AMD EPYC), summing to 19 s.", "Together these used 16 vCPU-minutes."]}}